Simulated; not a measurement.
{"formula": "CaBi2", "space_group": "Cmcm", "property": "relaxed structure and formation energy", "method": {"name": "r²SCAN+rVV10", "program": "dft", "known_error": "On compounds with a large volume per atom in our tests, it missed measured formation enthalpies by 0.06 eV per atom and volumes by 1.7% on average."}, "notes": ["A learned potential took the relaxation's first steps, and DFT finished it. No distortion of lower symmetry was looked for, except any that an order of spins or orbitals brings, so the crystal may be unstable against one.", "The values with spin–orbit coupling rest on a further run, with no atom moved. All the others leave it out.", "The hull is built from a list of measured and predicted phases of these elements, in the same method. Most of those were relaxed by a learned potential and then loosely by DFT, which in a few left the potential's cell as it was.", "Without spin–orbit coupling, which lowers free atoms of Tl, Pb, Bi and Po, the cohesive energy is too high.", "The states at the Fermi level are averaged over about 0.1 eV.", "A label such as Bi1 counts that element's sites, in the structure's order.", "The formation energy is relative to fcc Ca and rhombohedral Bi."], "values": {"formation_energy_eV_per_atom": -0.641, "energy_above_hull_meV_per_atom": 0, "cohesive_energy_eV_per_atom": 3.08, "band_gap_eV": 0.0, "states_at_fermi_level_per_eV_per_atom": 0.29, "unenhanced_sommerfeld_coefficient_mJ_per_K2_per_mol_of_atoms": 0.68, "density_g_per_cm3": 8.3, "volume_Å3_per_atom": 30.55, "magnetic_order": "none", "formation_energy_with_spin_orbit_eV_per_atom": -0.634, "band_gap_with_spin_orbit_eV": 0.0, "states_at_fermi_level_with_spin_orbit_per_eV_per_atom": 0.31, "dimensions_of_bonding": 3, "is_polar": false, "nearest_neighbours_Å": {"Bi–Bi": 3.15, "Ca–Bi": 3.33}, "neighbours": {"Ca": "10 Bi at 3.33 to 3.69 Å", "Bi1": "2 Bi at 3.15 Å and 6 Ca (4 at 3.33 and 2 at 3.69 Å)", "Bi2": "4 Bi at 3.28 Å and 4 Ca (2 at 3.39 and 2 at 3.53 Å)"}, "lowest_mixture_of_other_formulas": [{"formula": "Ca2Bi3", "space_group": "Pnna", "share_of_atoms": 0.833, "formation_energy_eV_per_atom": -0.752, "structure_is_by_analogy": true}, {"formula": "Bi", "share_of_atoms": 0.167}], "energy_above_that_mixture_meV_per_atom": -15}, "measured": ["Measured at an unlisted temperature: a = 4.697 Å, b = 17.069 Å and c = 4.613 Å (Winiarski et al., Physical Chemistry Chemical Physics, 2016; COD 7226121). The relaxed volume is 0.9% smaller. In the measured cell, the relaxed fractional coordinates put every atom within 0.06 Å of its measured place.", "The measured Debye temperature is 157 K, from the low-temperature heat capacity, on a single crystal (Winiarski et al., arXiv:1607.07603, 2016).", "The measured electron–phonon coupling is 0.59, by McMillan's formula from the critical temperature, on a single crystal (Winiarski et al., arXiv:1607.07603, 2016).", "The measured superconducting critical temperature is 2 K, from the heat capacity, on a single crystal (Winiarski et al., arXiv:1607.07603, 2016).", "The measured Sommerfeld coefficient is 4.1 mJ/K² per mole of formula units, after taking off 0.5 for impurity phases, from 0.9 to 1.8 K, from the heat capacity, on a single crystal (Winiarski et al., arXiv:1607.07603, 2016).", "Measured: Sommerfeld coefficient 1.37 mJ/(K² mol of atoms) (after taking off 0.5 for impurity phases, from 0.9 to 1.8 K, from the heat capacity, on a single crystal).", "Measured: volume 30.82 Å³/atom (diffraction)."], "structure": {"cell": {"a": 4.733, "b": 17.195, "c": 4.504}, "sites": [["Ca", "4c", 0, 0.1003, 0.25], ["Bi", "4c", 0, 0.4359, 0.25], ["Bi", "4c", 0, 0.7418, 0.25]], "relaxed_in": "r²SCAN+rVV10", "before_relaxation": {"source": "a measured one from the Crystallography Open Database", "space_group": "Cmcm", "cell": {"a": 4.697, "b": 17.069, "c": 4.613}, "sites": [["Ca", "4c", 0, 0.0974, 0.25], ["Bi", "4c", 0, 0.4342, 0.25], ["Bi", "4c", 0, 0.7449, 0.25]]}}, "notes_on_the_results": {"notes": ["Learned potentials relaxed some other structures of this formula and put them higher, and DFT didn't calculate them, so one may still be lower. The nearest is in space group I4_1/amd, and is estimated to lie about 10 meV per atom higher.", "The relaxed crystal is itself among the listed phases, one from the Materials Project, and the Materials Project or the COD lists a sample in its space group.", "No moments survive from a start with parallel spins.", "Its electrons could fill whole bands, but these overlap the next by at least 1.24 eV."]}, "run_times": {"relaxation_and_ground_state": ["r²SCAN+rVV10 single point, 4 runs (6 atoms): from 5 s (160 k-points, light settings) to 15 s (48 k-points, spin-polarised) on 4 vCPUs (AMD EPYC), summing to 45 s.", "r²SCAN+rVV10 relaxation, 2 runs (6 atoms, 5 steps): 13 s (224 k-points) and 19 s (512 k-points) on 16 vCPUs (AMD EPYC).", "r²SCAN+rVV10 single point with band energies (6 atoms, 280 k-points, bands at 220 k-points): 6 s on 16 vCPUs (AMD EPYC).", "r²SCAN+rVV10 single point with density of states (6 atoms, 100 k-points, 800-point k-mesh for the density of states): 4 s on 16 vCPUs (AMD EPYC).", "r²SCAN+rVV10+SOC single point with density of states (6 atoms, 100 k-points, 800-point k-mesh for the density of states): 60 s on 16 vCPUs (AMD EPYC).", "Together these used 30 vCPU-minutes."]}}